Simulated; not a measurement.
{"formula": "K2TiSi3O9", "space_group": "P6_3/m", "property": "relaxed structure and formation energy", "method": {"name": "r²SCAN", "program": "dft", "known_error": "On oxides and halides in our tests, it missed measured formation enthalpies by 0.07 eV per atom and volumes by 1% on average. Its competing phases and elements may have used one too. Put on one zero, their energies agreed within 0.13 meV per atom in nine of ten, but about one magnetic run in fifty ended in another state."}, "notes": ["A learned potential took the relaxation's first steps, and DFT finished it. No distortion of lower symmetry was looked for, except any that an order of spins or orbitals brings, so the crystal may be unstable against one.", "The hull is built from a list of measured and predicted phases of these elements, in the same method. Most of those were relaxed by a learned potential and then loosely by DFT, which in a few left the potential's cell as it was.", "In our tests the cohesive energies of 22 transition metals missed by 0.4 eV per atom on average, and a compound carries its elements' errors in proportion.", "A label such as O1 counts that element's sites, in the structure's order.", "The formation energy is relative to bcc K, ω-Ti (lower in r²SCAN than its usual form), diamond Si and O₂ molecules.", "In a wide-gap oxide of Ti, V, Nb, Ta, Mo or W, the gap in r²SCAN is typically 0 to 15% below the measured edge of absorption, by our tests."], "values": {"formation_energy_eV_per_atom": -2.968, "energy_above_hull_meV_per_atom": 0, "cohesive_energy_eV_per_atom": 6.03, "band_gap_eV": 3.84, "gap_is_direct": true, "least_direct_gap_eV": 3.84, "density_g_per_cm3": 2.97, "volume_Å3_per_atom": 13.19, "magnetic_order": "none", "dimensions_of_bonding": 3, "is_polar": false, "nearest_neighbours_Å": {"Si–O": 1.6, "Ti–O": 1.95, "K–O": 2.78}, "neighbours": {"K": "12 O at 2.78 to 3.40 Å", "Ti": "6 O at 1.95 Å [TiO₆ octahedron]", "Si": "4 O (2 at 1.60, 1 at 1.64 and 1 at 1.66 Å) [SiO₄ tetrahedron, angles 105 to 118°]", "O1": "2 Si at 1.64 and 1.66 Å (134° apart) and 4 K (2 at 3.13 and 2 at 3.40 Å)", "O2": "1 Si at 1.60 Å, 1 Ti at 1.95 Å (Si–O–Ti 141°) and 2 K at 2.78 and 3.07 Å"}, "shortest_distances_of_other_pairs_Å": {"Si–Si": 3.04, "Ti–Si": 3.36, "K–Si": 3.51, "K–K": 3.88, "K–Ti": 3.95}, "lowest_mixture_of_other_formulas": [{"formula": "K2TiSi2O7", "space_group": "P2_1/c", "share_of_atoms": 0.6, "formation_energy_eV_per_atom": -2.921, "structure_is_by_analogy": true}, {"formula": "K2TiSi6O15", "space_group": "P-1", "share_of_atoms": 0.4, "formation_energy_eV_per_atom": -2.991, "structure_is_from": "the Materials Project"}], "energy_above_that_mixture_meV_per_atom": -19}, "measured": ["Measured at an unlisted temperature: a = 6.777 Å and c = 9.927 Å (Xu et al., Physics and Chemistry of Minerals, 2005; COD 9007381). The relaxed volume is 0.2% larger. In the measured cell, the relaxed fractional coordinates put every atom within 0.04 Å of its measured place.", "Measured: formation enthalpy -4395.1 kJ/mol (wadeite, 298 K, drop-solution calorimetry).", "Measured: volume 13.16 Å³/atom (diffraction)."], "structure": {"cell": {"a": 6.772, "c": 9.965}, "sites": [["K", "4f", "1/3", "2/3", 0.0552], ["Ti", "2b", 0, 0, 0], ["Si", "6h", 0.3765, 0.126, 0.25], ["O", "6h", 0.4857, 0.4042, 0.25], ["O", "12i", 0.017, 0.7729, 0.6126]], "relaxed_in": "r²SCAN", "before_relaxation": {"source": "a measured one from the Crystallography Open Database", "space_group": "P6_3/m", "cell": {"a": 6.777, "c": 9.927}, "sites": [["K", "4f", "1/3", "2/3", 0.0589], ["Ti", "2b", 0, 0, 0], ["Si", "6h", 0.3756, 0.1305, 0.25], ["O", "6h", 0.4882, 0.4066, 0.25], ["O", "12i", 0.0189, 0.7714, 0.6113]]}}, "notes_on_the_results": {"notes": ["Through its 6 O, Ti shares corners with 6 Si. Through its 4 O, Si shares corners with 2 Ti and 2 Si (Si–O–Si 134°). That count leaves out K.", "Another structure of this formula, a measured one (COD 1534591) in space group R3, lies 5 meV per atom above the crystal, which counts as a tie, and its volume is about 9% larger.", "The relaxed crystal is itself among the listed phases, one from the Materials Project, and the Materials Project or the COD lists a sample in its space group.", "No moments survive from a start with parallel spins.", "The band gap is direct, at M. The conduction bands are as low at Γ, to within 0.01 eV."]}, "run_times": {"relaxation_and_ground_state": ["r²SCAN single point, 2 runs (30 atoms): 7 s (48 k-points, spin-polarised) and 8 s (144 k-points) on 16 vCPUs (AMD EPYC).", "r²SCAN relaxation (30 atoms, 48 k-points, 4 steps): 12 s on 16 vCPUs (AMD EPYC).", "r²SCAN single point with band energies, 2 runs (30 atoms, 48 k-points): 6 s (bands at 10 k-points) and 7 s (bands at 38 k-points) on 16 vCPUs (AMD EPYC).", "Together these used 11 vCPU-minutes."]}}